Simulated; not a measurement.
{"formula": "Fe4GaGe3", "space_group": "R3", "property": "plasma frequency and Fermi velocity", "method": {"name": "r²SCAN", "program": "The DFT code and BoltzTraP2 26.3.1", "known_error": "In our tests on 28 metals, its plasma frequencies missed the measured ones by 13% in the median and were mostly too high, most of all in the magnets Fe and FeSn, at 1.7 and 2.6 times the measured."}, "notes": ["BoltzTraP2 interpolated the bands from 926 irreducible k-points. The sums over the Fermi surface are at 300 K, without spin–orbit coupling. The plasma frequency is Drude's, unscreened. All electrons are taken to have one mean free path λ, which isn't calculated. Correlations that make electrons heavier are left out.", "These are the figures of the magnetic order that is given, and can change much with that order.", "The remaining notes are on the crystal's structure and ground state.", "r²SCAN puts the magnetic metals Cr, Fe and Co too low in energy beside many of their compounds, so one that has been made can seem unstable, most of all where that element is among its competing phases.", "r²SCAN can give a metal moments that are too large, or that the real one lacks, and can choose the wrong order."], "structure": {"cell": {"a": 6.576, "c": 8.342}, "sites": [["Fe", "3a", 0, 0, 0], ["Fe", "9b", 0.0066, 0.2417, 0.4684], ["Ga", "3a", 0, 0, 0.706], ["Ge", "9b", 0.1006, 0.7128, 0.901]], "relaxed_in": "r²SCAN", "starting_structure": "a guess, made by putting other elements into another crystal's structure, and relaxing or resizing it with learned potentials"}, "values": {"plasma_frequency_eV": 2.64, "rms_fermi_velocity_1e5_m_per_s": 2.82, "resistivity_times_mean_free_path_1e-16_ohm_m2": 23.8, "lowest_plasma_frequency_eV": 2.32, "highest_plasma_frequency_eV": 2.79, "resistivity_times_mean_free_path_along_best_axis_1e-16_ohm_m2": 21.7, "resistivity_times_mean_free_path_along_worst_axis_1e-16_ohm_m2": 29.6, "spin_polarisation_of_current_percent": 51}, "ground_state": {"method": "r²SCAN", "program": "dft", "energy_above_hull_meV_per_atom": 143, "magnetic_order": "ferromagnetic"}, "notes_on_the_results": {"notes": ["The plasma frequency is 2.79 eV in the ab plane and 2.32 along c, with a root mean square of 2.64.", "The resistivity times λ is 21.7 × 10⁻¹⁶ Ω m² in the ab plane and 29.6 along c, with a harmonic mean of 23.8.", "The mean plasma frequency is 2.30 eV for the majority spin and 1.31 eV for the minority spin, which add in squares. In these sums the two spins have 0.13 and 0.31 states per eV and atom, with root-mean-square velocities of 4.51 and 1.66 × 10⁵ m/s. With one relaxation time, the current's spin polarisation is 51%, in favour of the majority spin."]}, "run_times": {"this_property": ["r²SCAN single point with band energies, 6 runs (8 atoms, 864 k-points, spin-polarised): from 24 s (bands at 120 k-points) to 48 s (bands at 320 k-points) on 16 vCPUs (AMD EPYC), summing to 3.8 min.", "BoltzTraP2, band interpolation and Boltzmann transport, 3 runs (8 atoms, 10 bands): from 6 s (120 irreducible k-points) to 10 s (926 irreducible k-points) on 4 vCPUs (AMD EPYC), summing to 22 s.", "Together these used 62 vCPU-minutes."]}}